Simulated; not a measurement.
{"formula": "V2PdC", "space_group": "R-3m", "property": "orbital make-up of the electronic states", "method": {"name": "r²SCAN, with Löwdin's projections of the states", "program": "our DFT code", "known_error": "In our tests on 61 crystals, our DFT code and VASP agreed within 0.05 eV on a centre and 1 point on a share nine times in ten, but another choice of orbitals often changes a share by 10 to 60% of itself, and typically moves a centre by 0.1 eV, or by 0.3 for an early metal's d and 0.7 for a metal's p."}, "notes": ["Our DFT code projects the states on free atoms' orbitals, made orthogonal by Löwdin's method, and our own script averages over energy, so counts and shares are approximate.", "A shell's centre is the mean energy of the middle 80% of its filled states, over all its element's atoms, and its marks are the means around their 10% and 90% points. Its count includes its share of the bonds, so a formally empty shell has one too.", "Energies are from the Fermi level, and states are counted down to −12 eV, or −17 for V 3d and C 2p. A shell may have gaps between its marks, so its centre is a mean and needn't be a level. Weight in a distant band can pull a mark far out, and the centre too.", "Densities of states are of both spins, and are converged to about 5%, except beside narrow peaks and in dips. Those at the Fermi level are averaged over about 0.1 eV, so beside a steep edge they take in its tail.", "The rest of the states lies in shells that aren't named, such as most elements' outer s, or in no orbital, as between the atoms. Most metals' empty p shells aren't projected on, so their neighbours' counts and shares take in part of that weight."], "structure": {"cell": {"a": 2.878, "c": 19.679}, "sites": [["V", "6c", 0, 0, 0.2226], ["Pd", "3a", 0, 0, 0], ["C", "3b", 0, 0, 0.5]], "relaxed_in": "r²SCAN", "starting_structure": "a calculated one from the Alexandria database"}, "values": {"filled_shells": {"V 3d": {"electrons_per_atom": 3.8, "centre_eV": -2.72, "lower_mark_eV": -6.5, "upper_mark_eV": -0.4}, "Pd 4d": {"electrons_per_atom": 9.2, "centre_eV": -3.45, "lower_mark_eV": -4.8, "upper_mark_eV": -1.7}, "C 2p": {"electrons_per_atom": 3.3, "centre_eV": -4.84, "lower_mark_eV": -6.4, "upper_mark_eV": -3.3}}, "states_at_the_fermi_level_per_eV_per_atom": 0.68, "mean_states_per_eV_per_atom_in_ranges_from_the_fermi_level": {"−1.5 to 0 eV": 0.7, "−0.3 to 0 eV": 0.66, "0 to 0.3 eV": 0.81, "0 to 1.5 eV": 0.9}, "shares_at_the_fermi_level_percent": {"V 3d": 73, "Pd 4d": 15, "C 2p": 2, "the rest": 11}, "states_at_the_fermi_level_per_eV_per_atom_of_its_element": {"V 3d": 1.0, "Pd 4d": 0.4, "C 2p": 0.045}}, "ground_state": {"method": "r²SCAN", "program": "our DFT code", "energy_above_hull_meV_per_atom": 28, "magnetic_order": "none"}, "notes_on_the_results": {"notes": ["Within 1.5 eV of the Fermi level the density of states, per eV and atom and averaged over about 0.1 eV, is highest (1.03) at the upper end of that range. Within 1.5 eV of the Fermi level it is lowest (0.53) at −0.40 eV."]}, "run_times": {"this_property": ["Our DFT code, r²SCAN single point with density of states (4 atoms, 14×14×14 k-mesh, 26×26×26 k-mesh for the density of states): 14 s on 16 vCPUs (AMD EPYC)."]}}